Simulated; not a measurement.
{"formula": "MnFeSi", "space_group": "P-62m", "property": "surface energy and work function", "of": {"face": "(1 1 -2 1)", "terminations": ["2 Si, with 2 Mn at 0.24 Å beneath it as cut", "Si, with Fe at 0.08 Å beneath it as cut"]}, "method": {"name": "r²SCAN on a slab", "program": "dft", "known_error": "In our r²SCAN tests on four faces of Fe and Ni, work functions were 0.25 to 1.0 eV too low, and Fe's mean surface energy matched measurement; other magnets' are untested."}, "notes": ["The slab was started in the crystal's magnetic order, and no other was tried at the face.", "The surface stress is rough: in our test on one face of a metal, it went from 0.8 to 1.9 N/m with the mesh and the thickness.", "The moments are sizes, for each element's outermost atoms, however deep those lie. Each is within a sphere whose radius is about 0.4 of its atom's shortest bond, so a change in that bond at the face changes the value by that alone.", "The cut breaks 18.3 Mn–Fe (2.67 to 2.69 Å), 14.3 Mn–Si (2.50 Å), 10.2 Fe–Si (2.30 to 2.37 Å) and 6.1 Mn–Mn (3.07 Å) bonds per nm², for the two new faces together.", "The slab's two sides differ, so its energy and stress are their means, and any pair of numbers is in the order of the terminations.", "The slab is bare and stoichiometric. A learned potential (PET-OMat) chose its cut and starting positions, from which r²SCAN relaxed it, with its middle held. A reconstruction may have been missed, and no other thickness was tried.", "The remaining notes are on the crystal's structure and ground state.", "r²SCAN puts the magnetic metals Cr, Fe and Co too low in energy beside many of their compounds, so one that has been made can seem unstable, most of all where that element is among its competing phases.", "r²SCAN can give a metal moments that are too large, or that the real one lacks, and can choose the wrong order.", "r²SCAN's large moments on Mn made several metals' volumes over 5% too large in our tests."], "caution": "The crystal's structure or ground state is in some doubt; see the notes after the results.", "structure": {"cell": {"a": 6.389, "c": 3.075}, "sites": [["Mn", "3f", 0.3907, 0, 0], ["Fe", "3g", 0.7318, 0, 0.5], ["Si", "1a", 0, 0, 0], ["Si", "2d", "1/3", "2/3", 0.5]], "relaxed_in": "r²SCAN", "starting_structure": "a calculated one from the Open Quantum Materials Database", "slab": {"atoms": 45, "thickness_A": 11.1, "surface_cell": {"a": 7.09, "b": 7.09, "gamma": 102.6}}}, "values": {"mean_surface_energy_J_per_m2": 1.95, "work_function_eV": [4.65, 4.56], "mean_tensile_surface_stress_averaged_over_directions_N_per_m": 1.0, "outer_atoms_move_out_from_slab_middle_A": [{"Si": -0.01}, {"Si": 0.17}], "moment_within_spheres_of_topmost_atoms_μB": [{"Mn": 3.37, "Fe": 2.51}, {"Mn": 3.62, "Fe": 2.28}], "their_moment_within_spheres_in_the_crystal_μB": [{"Mn": 3.16, "Fe": 2.02}, {"Mn": 3.16, "Fe": 2.02}]}, "ground_state": {"method": "r²SCAN", "program": "dft", "energy_above_hull_meV_per_atom": 12, "magnetic_order": "ferromagnetic"}, "notes_on_the_results": {"notes": ["The remaining notes are on the crystal's structure and ground state.", "The crystal lies 12 meV per atom above another structure of this formula, one built by analogy with a form of MnNiSi, in space group Pnma."]}, "run_times": {"this_property": ["The learned potential PET-OMat, first guess at the structure, which DFT may not use (9 atoms): 12 s on 4 vCPUs (Intel Xeon).", "The learned potential PET-OMat, screening and relaxations of candidate slabs, 3 runs (at most 96 atoms): from 36 s (1 face) to 2.9 min (10 faces) on 16 vCPUs, summing to 5.2 min.", "r²SCAN relaxation in a fixed cell, 3 runs (spin-polarised, cell with vacuum, 5 steps): from 57 s (18 atoms, 72 k-points) to 4.4 min (45 atoms, 36 k-points) on 16 vCPUs (AMD EPYC), summing to 7.2 min.", "r²SCAN single point, 6 runs (spin-polarised): from 55 s (9 atoms, 1,944 k-points) to 2.5 min (45 atoms, 64 k-points, cell with vacuum) on 16 vCPUs (AMD EPYC), summing to 9.3 min.", "Together these used 5.8 vCPU-hours.", "These runs were for 3 cuts of its faces together."]}}